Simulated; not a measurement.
{"formula": "Pb4Zn2Si3O11(SO4)", "space_group": "P2_1", "property": "refractive index and optical absorption", "method": {"name": "r²SCAN with spin–orbit coupling, by independent particles, with the shift that would give HSE06's gap without the coupling, and without excitons, local fields or phonons", "program": "dft", "known_error": "In our tests it missed 15 measured gaps of compounds of Tl, Pb or Bi by 0.4 eV on average, mostly too low, and eight refractive indices were 4% too high."}, "notes": ["Each transition is smeared by 0.1 eV, which limits how well an onset is placed.", "The remaining notes are on the crystal's structure and ground state.", "The gap in r²SCAN is typically 20 to 30% too narrow, by our tests.", "With spin–orbit coupling a gap in r²SCAN is usually too narrow, so it needn't be nearer the real one than the gap without."], "caution": "The crystal's structure or ground state is in some doubt; see the notes after the results.", "values": {"refractive_index_at_long_wavelengths": 1.9, "electronic_permittivity": 3.61, "refractive_index_at_589_nm": 1.94, "birefringence_at_long_wavelengths": 0.007, "birefringence_at_589_nm": 0.006, "abbe_number": 30, "onset_of_direct_absorption_at_1_per_μm_eV": 4.63, "onset_above_band_gap_eV": 0.22, "onset_of_direct_absorption_at_10_per_μm_eV": 5.03, "direct_absorption_at_589_nm_per_μm": 0, "efficiency_of_an_ideal_solar_cell_0.5_μm_thick_by_direct_absorption_percent": 0.0}, "measured": ["Measured: refractive index 1.903 (queitite, at 589 nm, greatest principal value)."], "structure": {"cell": {"a": 11.342, "b": 5.259, "c": 12.631, "beta": 108.06}, "sites": [["Pb", "2a", 0.0434, 0, 0.386], ["Pb", "2a", 0.2335, 0.3416, 0.9378], ["Pb", "2a", 0.3161, 0.47, 0.6285], ["Pb", "2a", 0.3483, 0.4561, 0.2832], ["Zn", "2a", 0.1398, 0.9343, 0.1127], ["Zn", "2a", 0.4199, 0.9618, 0.8534], ["Si", "2a", 0.0148, 0.4361, 0.1551], ["Si", "2a", 0.1386, 0.0122, 0.6837], ["Si", "2a", 0.4232, 0.9726, 0.1244], ["S", "2a", 0.3525, 0.9422, 0.468], ["O", "2a", 0.0216, 0.0449, 0.7355], ["O", "2a", 0.0288, 0.1318, 0.1688], ["O", "2a", 0.097, 0.1861, 0.5718], ["O", "2a", 0.1008, 0.0239, 0.9527], ["O", "2a", 0.1426, 0.5759, 0.1531], ["O", "2a", 0.1552, 0.7158, 0.6605], ["O", "2a", 0.2608, 0.1399, 0.7734], ["O", "2a", 0.2631, 0.7261, 0.4299], ["O", "2a", 0.283, 0.1829, 0.4304], ["O", "2a", 0.3072, 0.0866, 0.1616], ["O", "2a", 0.3872, 0.0405, 0.9919], ["O", "2a", 0.3962, 0.9358, 0.5921], ["O", "2a", 0.4383, 0.6691, 0.1495], ["O", "2a", 0.4487, 0.6234, 0.8102], ["O", "2a", 0.4542, 0.9185, 0.4203]], "relaxed_in": "r²SCAN", "starting_structure": "a measured one from the Crystallography Open Database"}, "ground_state": {"method": "r²SCAN", "program": "dft", "energy_above_hull_meV_per_atom": 0, "magnetic_order": "none"}, "notes_on_the_results": {"notes": ["Every transition is moved up by 0.82 eV, which without the coupling would make the least direct gap 4.82 eV, as in HSE06. The coupling narrows r²SCAN's least direct gap by 0.37 eV, to 3.63 eV, which the shift makes 4.45 eV. It narrows r²SCAN's band gap by 0.37 eV, and the same change turns the 4.78 eV in HSE06 into 4.41 eV.", "Some polarisation reaches 1 per μm at 4.46 eV, and at 4.70 eV all of them do, a spread of 0.24 eV. The first polarisation lies at 6° from c and the last along b, 90° apart.", "Up to 11 eV, the mean ε₂, smoothed by 0.1 eV, has a peak of 3.7 at 8.0 eV.", "Without the coupling, by the same functional and shift, absorption would reach 1 per μm at 5.02 eV, which is 0.24 eV above its band gap of 4.78 eV; the spread between polarisations would be 0.31 eV; the index at 589 nm would be 1.91; the Abbe number would be 34.5; a film's efficiency would be 0.0%.", "The remaining notes are on the crystal's structure and ground state.", "The ground state's band edges weren't searched for again with spin–orbit coupling, so its gap with that may be too wide."]}, "run_times": {"this_property": ["r²SCAN single point, 2 runs (50 atoms): 12 s (16 k-points) and 33 s (60 k-points) on 16 vCPUs (AMD EPYC).", "HSE06 single point with band energies (50 atoms, 12 k-points, bands at 8 k-points): 3.7 min on 32 vCPUs (Intel Xeon).", "r²SCAN+SOC single point with band energies (50 atoms, 16 k-points, with a search for the band edges over many further k-points): 95 s on 16 vCPUs (AMD EPYC).", "r²SCAN+SOC single point with independent-particle optics (50 atoms, 30 k-points, 240-point k-mesh for the optics, 680 bands): 19 min on 16 vCPUs (AMD EPYC).", "r²SCAN single point with independent-particle optics, 2 runs (50 atoms, 340 bands): 61 s (24 k-points, 12-point k-mesh for the optics, k·p interpolation between the k-points) and 4.8 min (30 k-points, 240-point k-mesh for the optics) on 16 vCPUs (AMD EPYC).", "Together these used 9.1 vCPU-hours."]}}